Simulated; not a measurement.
{"formula": "Sc3MgRh", "space_group": "C2/m", "property": "relaxed structure and formation energy", "method": {"name": "r²SCAN", "program": "dft", "known_error": "On alloys and other crystals with few anions or none in our tests, it missed measured formation enthalpies by 0.05 eV per atom and volumes by 1.5% on average. Its competing phases and elements may have used any of our builds. Put on one zero, their energies agreed within 0.13 meV per atom in nine of ten, but about one magnetic run in fifty ended in another state."}, "notes": ["A learned potential took the relaxation's first steps, and DFT finished it. No distortion of lower symmetry was looked for, except any that an order of spins or orbitals brings, so the crystal may be unstable against one.", "The hull is built from a list of measured and predicted phases of these elements, in the same method. Most of those were relaxed by a learned potential and then loosely by DFT, which in a few left the potential's cell as it was.", "In our tests the cohesive energies of 22 transition metals missed by 0.4 eV per atom on average, and a compound carries its elements' errors in proportion.", "The states at the Fermi level are averaged over about 0.1 eV.", "A label such as Sc1 counts that element's sites, in the structure's order.", "The formation energy is relative to hcp Sc (ferromagnetic in r²SCAN, unlike the real metal; the moments lower that metal by about 40 meV per Sc atom), hcp Mg and fcc Rh.", "Our list of phases has no other structure of this formula, so none was compared.", "r²SCAN can give a metal moments that are too large, or that the real one lacks, and can choose the wrong order."], "caution": "Some of these results are doubtful; see the notes after them.", "structure": {"cell": {"a": 17.554, "b": 3.337, "c": 7.35, "beta": 102.45}, "sites": [["Sc", "4i", 0.0015, 0, 0.2084], ["Sc", "4i", 0.183, 0, 0.879], ["Sc", "4i", 0.1925, 0, 0.313], ["Mg", "4i", 0.4023, 0, 0.4541], ["Rh", "4i", 0.4042, 0, 0.9434]], "relaxed_in": "r²SCAN", "before_relaxation": {"source": "a calculated one from the Alexandria database", "space_group": "C2/m", "cell": {"a": 17.548, "b": 3.33, "c": 7.428, "beta": 102.66}, "sites": [["Sc", "4i", 0.0002, 0, 0.2081], ["Sc", "4i", 0.1843, 0, 0.8822], ["Sc", "4i", 0.1919, 0, 0.308], ["Mg", "4i", 0.4019, 0, 0.455], ["Rh", "4i", 0.4043, 0, 0.9406]]}}, "values": {"formation_energy_eV_per_atom": -0.418, "energy_above_hull_meV_per_atom": 40, "cohesive_energy_eV_per_atom": 4.27, "band_gap_eV": 0.0, "states_at_fermi_level_per_eV_per_atom": 0.66, "unenhanced_sommerfeld_coefficient_mJ_per_K2_per_mol_of_atoms": 1.56, "density_g_per_cm3": 4.14, "volume_Å3_per_atom": 21.02, "magnetic_order": "ferromagnetic", "kind_of_order_is_decided_in_this_method": false, "net_moment_μB_per_formula_unit": 0.91, "dimensions_of_bonding": 3, "is_polar": false, "nearest_neighbours_Å": {"Sc–Rh": 2.75, "Sc–Mg": 3.07}, "neighbours": {"Sc1": "4 Rh (2 at 2.75 and 2 at 2.84 Å), 5 Sc at 3.05 to 3.34 Å and 4 Mg (2 at 3.16 and 2 at 3.23 Å)", "Sc2": "2 Rh at 2.77 Å (74° apart), 2 Mg at 3.07 Å and 8 Sc at 3.11 to 3.34 Å", "Sc3": "2 Rh at 2.80 Å (73° apart), 3 Mg (2 at 3.12 and 1 at 3.60 Å) and 8 Sc at 3.16 to 3.47 Å", "Mg": "9 Sc at 3.07 to 3.60 Å, 3 Mg (2 at 3.34 and 1 at 3.35 Å) and 1 Rh at 3.59 Å", "Rh": "8 Sc at 2.75 to 2.84 Å [cube]"}, "shortest_distances_of_other_pairs_Å": {"Rh–Rh": 3.29}, "lowest_mixture_of_other_formulas": [{"formula": "Sc11Rh4", "space_group": "Fm-3m", "share_of_atoms": 0.714, "formation_energy_eV_per_atom": -0.601, "structure_is_by_analogy": true}, {"formula": "ScMg3", "space_group": "P6_3/mmc", "share_of_atoms": 0.267, "formation_energy_eV_per_atom": -0.033, "structure_is_from": "the Materials Project"}, {"formula": "ScRh", "space_group": "Pm-3m", "share_of_atoms": 0.019, "formation_energy_eV_per_atom": -1.075, "structure_is_from": "the Materials Project"}], "energy_above_that_mixture_meV_per_atom": 40}, "notes_on_the_results": {"notes": ["Another state ties with parallel spins, which are shown by convention.", "The magnetic order is undecided, since the lowest states are too close to rank with confidence."]}, "run_times": {"relaxation_and_ground_state": ["The learned potential PET-MAD, first guess at the structure, which DFT may not use (10 atoms): 23 s on 4 vCPUs (Intel Xeon).", "r²SCAN single point, 2 runs (10 atoms): 19 s (240 k-points, light settings) and 23 s (60 k-points, spin-polarised) on 4 vCPUs (AMD EPYC).", "r²SCAN single point, 31 runs (spin-polarised): from 12 s (10 atoms, 288 k-points, light settings) to 4.1 min (20 atoms, 120 k-points, light settings) on 16 vCPUs (AMD EPYC), summing to 29 min.", "r²SCAN relaxation, 3 runs (spin-polarised): from 34 s (10 atoms, 225 k-points, 5 steps) to 83 s (20 atoms, 240 k-points, 5 steps) on 16 vCPUs (AMD EPYC), summing to 2.6 min.", "r²SCAN single point with band energies (10 atoms, 480 k-points, bands at 333 k-points, spin-polarised): 39 s on 16 vCPUs (AMD EPYC).", "Together these used 8.7 vCPU-hours."]}}